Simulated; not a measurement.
{"formula": "Ca3Cu2O5", "space_group": "Immm", "property": "core-level shift in X-ray photoemission", "of": {"line": "Cu 2p", "reference": "copper, in space group 225"}, "method": {"name": "r²SCAN without spin–orbit coupling, with a core electron lifted to the lowest empty level on one atom in a supercell of 120 atoms, and the valence electrons relaxed (ΔSCF). Our own script subtracts the reference crystal's result", "program": "VASP 6.6.1, with our DFT code and pydefect 0.10.1 for a charged supercell's images", "known_error": "Our only tests on magnets were ten lines of Fe, Co, Ni, NiO, Co₃Sn₂S₂, CuBi₂O₄ and VN (to which r²SCAN gives moments), of which divalent Cu's lay 1.9 eV below the measured one with the electron lifted as here, and the others from 0.7 below to 0.4 above, while in ionic oxides without moments most lines were about 1 eV too high."}, "notes": ["Counted from the valence band's top, as the known error's measurements of such crystals are too, a shift tells as much of that top as of the atom's charge. Counted from the Fermi level, as most spectra are, the line would lie higher by up to that top's real distance from the conduction band. The top is r²SCAN's, whose error differs between kinds of state, so a small shift between two crystals with unlike tops may be the functional's.", "A positive shift is a higher binding energy than the reference's. The initial-state part is from the level's depth in the ground state, and the screening part is positive where the hole is screened less well than in the reference. Satellites, vibrations and surfaces are left out.", "The reference was calculated at its measured structure.", "The remaining notes are on the crystal's structure and ground state.", "r²SCAN can choose the wrong magnetic order, or give one to a crystal that really has none."], "caution": "Some of these results are doubtful; see the notes after them.", "values": {"binding_energy_from_the_valence_band_top_eV": 931.89, "binding_energy_shift_eV": -0.81, "initial_state_part_eV": 0.1, "screening_part_eV": -0.91, "counted_from": "the valence band's top", "reference_counted_from": "the Fermi level"}, "structure": {"cell": {"a": 3.215, "b": 3.801, "c": 19.801}, "sites": [["Ca", "2a", 0, 0, 0], ["Ca", "4i", 0, 0, 0.188], ["Cu", "4i", 0, 0, 0.4024], ["O", "2c", 0.5, 0.5, 0], ["O", "4i", 0, 0, 0.3046], ["O", "4j", 0.5, 0, 0.0961]], "relaxed_in": "r²SCAN", "starting_structure": "a calculated one, made by putting other elements into a structure from the Materials Project or the Crystallography Open Database and relaxing it with the learned potential PET-OMat"}, "ground_state": {"method": "r²SCAN", "program": "our DFT code", "energy_above_hull_meV_per_atom": 4, "magnetic_order": "antiferromagnetic"}, "notes_on_the_results": {"notes": ["Divalent Cu's line probably comes out about 2 eV too low, so even the shift's sign may be wrong.", "The spins were started in the crystal's antiferromagnetic order. The reference, copper, is calculated with no moments allowed, so any shift includes what the moments themselves do. The calculated moment on Cu, if it is real, would split the line into a multiplet. That is left out, since the level is averaged over both spins, so a spectrum's tallest peak may lie elsewhere. The hole changes its atom's valence moment from 0.5 to 0.0 μB. A real line then has satellites, and this is the energy of its best screened part.", "In r²SCAN, whose gaps are usually too narrow, the hole pulls an empty level down to the valence band, and electrons fall into it. That makes the energy less sure than usual. With the core electron taken out, the supercell's charge then spreads through that band, and a point charge's correction for its periodic images doesn't apply. So the energy is a neutral supercell's, in which the core electron stays, and which has no such correction. That stands for photoemission with the lowered level filled, since taking an electron from the valence band's top, far from the hole, costs nothing on this scale. If a real hole pulls such a level down too, its line has satellites, and this is the energy of its best screened part.", "The level's depth is from the crystal's own cell, and the screening part from two runs of the supercell with the same settings, with the hole and without. There the hole's atom is a species of its own, and the others may have softer PAW files. The neutral supercell was run beside a charged one, and is taken since its energy is lower than that one's with the correction. Its valence band's top is placed by a further run of the crystal's own cell, with the other atoms' PAW files.", "The remaining notes are on the crystal's structure and ground state.", "Without a U, the gap in r²SCAN of a compound with moments on an open d shell can be several times too narrow."]}, "run_times": {"this_property": ["Our DFT code, PBEsol+U DFPT permittivity and Born charges with their ground state (20 atoms, 162 k-points, further k-points of its own for the field's response, spin-polarised): 4.2 min on 16 vCPUs (AMD EPYC).", "pydefect, image-charge correction: 2 s on 4 vCPUs (Intel Xeon).", "Its runs, timed or not, include those on its reference."]}}